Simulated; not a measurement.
{"formula": "Rb2ThI2Cl4", "space_group": "I4/mmm", "property": "orbital make-up of the electronic states", "method": {"name": "r²SCAN+rVV10, with Löwdin's projections of the states", "program": "our DFT code", "known_error": "In our tests on 61 crystals, our DFT code and VASP agreed within 0.05 eV on a centre and 1 point on a share nine times in ten, but another choice of orbitals often changes a share by 10 to 60% of itself, and typically moves a centre by 0.1 eV, or by 0.3 for an early metal's d and 0.7 for a metal's p."}, "notes": ["Our DFT code projects the states on free atoms' orbitals, made orthogonal by Löwdin's method, and our own script averages over energy, so counts and shares are approximate.", "A shell's centre is the mean energy of the middle 80% of its filled states, over all its element's atoms, and its marks are the means around their 10% and 90% points. Its count includes its share of the bonds, so a formally empty shell has one too.", "Energies are from the valence-band top, and states are counted down to −12 eV, or −17 for Rb 4p, Th 6d, I 5p and Cl 3p. A shell may have gaps between its marks, so its centre is a mean and needn't be a level. Weight in a distant band can pull a mark far out, and the centre too.", "The shares of the highest filled and the lowest empty state are means over any states that are degenerate with them. Those within 0.3 eV can differ, since a flatter band nearby can outweigh that state.", "In reality the 5f states of Th are much changed by spin–orbit coupling and by correlation, which are left out, so their figures are only a rough guide.", "The rest of the states lies in shells that aren't named, such as most elements' outer s, or in no orbital, as between the atoms. Most metals' empty p shells aren't projected on, so their neighbours' counts and shares take in part of that weight.", "The d shell of Th is wide enough to take in part of the neighbours' states, so its weight in the filled states can be too high.", "The f shell of Th is empty in the free atom, so its count is mixed in from other states, and its weight in the filled states depends much on the projection.", "r²SCAN puts the empty f levels of Th too low, so their share of the lowest empty states can be too high.", "These states are calculated without spin–orbit coupling, which would split I 5p, Rb 4p, Th 5f and Th 6d.", "The remaining notes are on the crystal's structure and ground state.", "The gap of a halide in r²SCAN+rVV10 is typically 25 to 35% too narrow, by our tests.", "With spin–orbit coupling a gap in r²SCAN+rVV10 is usually too narrow, so it needn't be nearer the real one than the gap without."], "values": {"filled_shells": {"Rb 4p": {"electrons_per_atom": 6.0, "centre_eV": -9.61, "lower_mark_eV": -9.7, "upper_mark_eV": -9.5}, "Th 6d": {"electrons_per_atom": 2.2, "centre_eV": null, "lower_mark_eV": null, "upper_mark_eV": -1.1}, "Th 5f": {"electrons_per_atom": 0.7, "centre_eV": -1.13, "lower_mark_eV": -1.9, "upper_mark_eV": -0.2}, "I 5p": {"electrons_per_atom": 5.4, "centre_eV": -0.63, "lower_mark_eV": -1.9, "upper_mark_eV": -0.2}, "Cl 3p": {"electrons_per_atom": 5.4, "centre_eV": -1.79, "lower_mark_eV": -2.7, "upper_mark_eV": -0.9}}, "shares_within_0.3_eV_of_the_valence_band_top_percent": {"I 5p": 75, "Cl 3p": 19, "Th 5f": 3, "the rest": 2}, "shares_within_0.3_eV_of_the_conduction_band_bottom_percent": {"Th 5f": 88, "Th 6d": 5, "I 5p": 2, "Cl 3p": 1, "the rest": 4}, "shares_of_the_highest_filled_state_percent": {"I 5p": 71, "Cl 3p": 28, "the rest": 1}, "shares_of_the_lowest_empty_state_percent": {"Th 5f": 91, "the rest": 9}}, "structure": {"cell": {"a": 7.61, "c": 11.482}, "sites": [["Rb", "4d", 0, 0.5, 0.25], ["Th", "2a", 0, 0, 0], ["I", "4e", 0, 0, 0.2691], ["Cl", "8h", 0.2469, 0.2469, 0]], "relaxed_in": "r²SCAN+rVV10", "starting_structure": "a calculated one from the Alexandria database"}, "ground_state": {"method": "r²SCAN+rVV10", "program": "our DFT code", "energy_above_hull_meV_per_atom": 60, "magnetic_order": "none"}, "notes_on_the_results": {"notes": ["Part of Th 6d lies far down, among the s bands, which pull its lower mark down to −13.5 eV, and can pull its centre too, which comes out at −3.58 eV, so neither is given as a value.", "The highest energy at which Rb 4p holds most of the states is −9.46 eV, and the next band begins 6.35 eV above that."]}, "run_times": {"this_property": ["Our DFT code, r²SCAN+rVV10 single point with density of states (9 atoms, 5×5×5 k-mesh, 10×10×10 k-mesh for the density of states): 29 s on 16 vCPUs (Intel Xeon)."]}}